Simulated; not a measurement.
{"material": "Hf0.75Zr0.25O2 with Ba on 3.12% of the cation sites and compensating vacancies on 1.56% of the O sites, stress-free", "series": ["Fluorite oxides with 1 Ba on cation sites and 1 anion vacancy, in a cell of 32 formula units, stress-free: the host changes", "Hf0.75Zr0.25O2 with 1 X on cation sites and 1 anion vacancy, in a cell of 32 formula units, stress-free: the element X changes", "Hf0.75Zr0.25O2 with n Ba on cation sites and n anion vacancies, in a cell of 32 formula units, stress-free: the number n changes"], "method": "Plane-wave PAW DFT in our DFT code, with static nuclei, in a neutral periodic cell of 32 formula units, Hf23Zr8BaO63. Structures were searched with the learned potential PET-MAD, which also proposed the steps, and relaxed on r²SCAN+rVV10's forces at the k-point (¼, ¼, ¼). Values in r²SCAN, PBEsol and LDA are each relaxed again in that functional, on its own lattice, and HSE06's are single points on the r²SCAN+rVV10 structures. Energies, gaps and charges are taken on four k-points that include Γ, after a search for lower electronic states, which also tries spin in the main method, and in the others if the gap is narrow. A gap is between the last filled and the first empty level there, a defect's included. The smooth cutoff is centred at 570 eV, or 510 eV in HSE06. The cell's edges are free and its angles held, but for the monoclinic phase's own. The polar phase's long axis is a, its polar and spacer layers alternate along b, and its polar axis is c. Space groups are those of the pure oxides. Each phase was tested for a plateau by relaxing its atoms further, towards 0.001 eV/Å, and then its cell if they moved, and any fall of over 0.5 meV per formula unit was kept. The cations are in one fixed quasi-random arrangement. Coordinations are Hoppe's effective ones, with their weighted bond lengths. PET-MAD tried each compensating vacancy or guest anion on each site in turn, separately in each stress-free phase. The search for the tetragonal phase leans against forms in which Hf and Zr lose their eighth bond, and of two searches for a sevenfold phase, one that keeps it whole is preferred to one that half collapses. Two cells' levels are lined up by the mean electrostatic potential at their O atoms. There is no vibrational, surface or interface energy.", "known_errors": ["The checks against measurements give mean differences, for r²SCAN+rVV10 unless another method is named. Our marks were set beforehand. A value's is in brackets, and changes between compositions or stresses have to be within 50% of their size, with 80% going the right way.", "The polar phase's lattice constants, against measured ones of HfO2 with Ce, Y or Zr and of ZrO2: 0.6% off on 16 values (mark 1%). This met our marks.", "The HSE06 gap, against a film of Hf0.5Zr0.5O2: 6% too high on 1 value (mark 10%). This met our marks.", "The tetragonal phase's energy over the monoclinic's at 0 K, against the heats of that change in hot HfO2 and ZrO2: 28% too high on 2 values (mark 30%); the change is 98% off. This missed our marks.", "Whether the dopants with which one lab found a high remanent polarisation (Y, La, Sr, Ba, Nd, Sm and Er) favour polar over monoclinic HfO2, at 6.25%, more than those with a low one (Al, Ga, In, Mg, Co and Ni): 42 of 42 pairs go the right way. This met our marks. The order within either group wasn't tested.", "Which way HfO2's phases move with more Y, Sr, Ba, Mg or Ce, against experiment: 5 of 6 go the right way. This met our marks. The wrong one is Mg's.", "Other dopants weren't checked, nor the effects of vacancies or strain.", "VASP's r²SCAN+rVV10 differs by 6% on 23 energies (of 36 meV per formula unit on average).", "In undoped crystals, on 33 energies (of 47 meV per formula unit on average), the differences from the RPA are 6% for r²SCAN+rVV10, 33% for r²SCAN, 13% for PBEsol, 35% for LDA and 50% for HSE06.", "A doped cell's stress-free phases are searched twice, the second time harder. So a lower form may remain.", "Another quasi-random arrangement of the dopants changed 84 energies between phases by 24% on average, and 28 meV per formula unit at most."], "doubts": ["Some of these results are doubtful; see the notes after them."], "energy_over_the_polar_phase_meV_per_formula_unit": {"monoclinic (P2₁/c)": {"r²SCAN+rVV10": -25.7, "r²SCAN": -41.4, "PBEsol": -41.1, "LDA": -30.0, "HSE06": -49.4, "methods_agree_on_the_sign": "yes"}, "antipolar orthorhombic (Pbca)": {"r²SCAN+rVV10": -20.2, "r²SCAN": -17.5, "PBEsol": -16.9, "LDA": -18.3, "HSE06": -14.9, "methods_agree_on_the_sign": "yes"}, "tetragonal (P4₂/nmc)": {"r²SCAN+rVV10": 48.3, "r²SCAN": 50.7, "PBEsol": 42.1, "LDA": 33.4, "HSE06": 45.1, "methods_agree_on_the_sign": "yes"}, "non-polar orthorhombic (Pbcn)": {"r²SCAN+rVV10": 78.8, "r²SCAN": 38.5, "PBEsol": 76.1, "HSE06": 19.5, "methods_agree_on_the_sign": "yes among these, but there is no value in LDA"}}, "lowest_of_these": {"r²SCAN+rVV10": "monoclinic", "r²SCAN": "monoclinic", "PBEsol": "monoclinic", "LDA": "monoclinic", "HSE06": "monoclinic"}, "changes": {"from": "Hf0.75Zr0.25O2, stress-free", "the monoclinic (P2₁/c) phase's energy over the polar phase's, in meV per formula unit": {"r²SCAN+rVV10": 15.8, "r²SCAN": 17.3, "PBEsol": 17.5, "LDA": 16.8, "HSE06": 18.1, "methods_agree_on_the_sign": "yes"}, "the antipolar orthorhombic (Pbca) phase's energy over the polar phase's, in meV per formula unit": {"r²SCAN+rVV10": -1.9, "r²SCAN": -3.0, "PBEsol": -1.5, "LDA": -1.0, "HSE06": -2.9, "methods_agree_on_the_sign": "too close to tell"}, "the tetragonal (P4₂/nmc) phase's energy over the polar phase's, in meV per formula unit": {"r²SCAN+rVV10": -19.2, "r²SCAN": -18.7, "PBEsol": -20.7, "LDA": -20.3, "HSE06": -20.5, "methods_agree_on_the_sign": "yes"}, "the non-polar orthorhombic (Pbcn) phase's energy over the polar phase's, in meV per formula unit": {"r²SCAN+rVV10": 1.5, "r²SCAN": 4.9, "PBEsol": 1.9, "HSE06": 12.1, "methods_agree_on_the_sign": "too close to tell among these, but there is no value in LDA"}, "the polar phase's gap, in eV": {"r²SCAN+rVV10": -0.4, "r²SCAN": -0.38, "PBEsol": -0.36, "LDA": -0.39, "HSE06": -0.46, "methods_agree_on_the_sign": "yes"}, "the polar phase's last filled and first empty levels, in eV": {"HSE06": [0.04, -0.42]}}, "phases": {"polar orthorhombic (Pca2₁)": {"search": "PET-MAD relaxed 91 starts, of which 89 kept this phase, and r²SCAN+rVV10 refined 2.", "r²SCAN+rVV10": {"a_b_c_A": [5.263, 5.029, 5.08], "volume_per_cation_site_A3": 33.62, "by_element": {"Ba": {"coordination": 7.0, "bond_A": 2.593, "bader_charge_e": 1.53}, "Hf": {"coordination": 6.7, "bond_A": 2.131, "bader_charge_e": 2.73}, "Zr": {"coordination": 6.5, "bond_A": 2.137, "bader_charge_e": 2.68}, "O": {"coordination": 3.3, "bond_A": 2.132, "bader_charge_e": -1.36}}, "mean_anion_shifts_from_fluorite_A": {"tetragonal_along_a": 0.352, "polar_along_c": 0.291, "antipolar_along_c": 0.29}, "rms_shift_from_the_pure_phase_A": 0.13}, "r²SCAN": {"a_b_c_A": [5.279, 5.043, 5.097]}, "PBEsol": {"a_b_c_A": [5.256, 5.028, 5.076]}, "LDA": {"a_b_c_A": [5.21, 4.988, 5.031]}, "gap_eV": {"r²SCAN+rVV10": 4.28, "r²SCAN": 4.29, "PBEsol": 3.76, "LDA": 3.75, "HSE06": 5.36}, "lowest_sites_found": [{"what": "anion vacancy", "bonded_sites": ["Ba", "Hf", "Zr"], "nearest_dopant_A": 2.0}]}, "monoclinic (P2₁/c)": {"search": "PET-MAD relaxed 91 starts, of which 91 kept this phase, and r²SCAN+rVV10 refined 4.", "r²SCAN+rVV10": {"a_b_c_A": [5.272, 5.099, 5.223], "angles_deg": [90.0, 90.0, 98.9], "volume_per_cation_site_A3": 34.68, "by_element": {"Ba": {"coordination": 5.8, "bond_A": 2.543, "bader_charge_e": 1.53}, "Hf": {"coordination": 6.7, "bond_A": 2.125, "bader_charge_e": 2.72}, "Zr": {"coordination": 6.6, "bond_A": 2.137, "bader_charge_e": 2.68}, "O": {"coordination": 3.4, "bond_A": 2.13, "bader_charge_e": -1.36}}}, "r²SCAN": {"a_b_c_A": [5.308, 5.125, 5.222], "angles_deg": [90.0, 90.0, 99.2]}, "PBEsol": {"a_b_c_A": [5.283, 5.106, 5.212], "angles_deg": [90.0, 90.0, 99.3]}, "LDA": {"a_b_c_A": [5.227, 5.058, 5.177], "angles_deg": [90.0, 90.0, 99.3]}, "gap_eV": {"r²SCAN+rVV10": 4.35, "r²SCAN": 4.34, "PBEsol": 3.79, "LDA": 3.78, "HSE06": 5.43}, "last_filled_and_first_empty_levels'_shifts_from_the_polar_phase_eV": {"HSE06": [0.05, 0.11]}, "lowest_sites_found": [{"what": "anion vacancy", "bonded_sites": ["Ba", "Hf", "Zr"], "nearest_dopant_A": 2.1}]}, "antipolar orthorhombic (Pbca)": {"search": "PET-MAD relaxed 91 starts, of which 91 kept this phase, and r²SCAN+rVV10 refined 2.", "r²SCAN+rVV10": {"a_b_c_A": [5.255, 5.004, 5.089], "volume_per_cation_site_A3": 33.46, "by_element": {"Ba": {"coordination": 7.2, "bond_A": 2.614, "bader_charge_e": 1.53}, "Hf": {"coordination": 6.7, "bond_A": 2.131, "bader_charge_e": 2.73}, "Zr": {"coordination": 6.6, "bond_A": 2.143, "bader_charge_e": 2.68}, "O": {"coordination": 3.3, "bond_A": 2.133, "bader_charge_e": -1.36}}}, "r²SCAN": {"a_b_c_A": [5.266, 5.021, 5.105]}, "PBEsol": {"a_b_c_A": [5.25, 5.003, 5.085]}, "LDA": {"a_b_c_A": [5.207, 4.96, 5.039]}, "gap_eV": {"r²SCAN+rVV10": 4.52, "r²SCAN": 4.51, "PBEsol": 3.99, "LDA": 3.96, "HSE06": 5.65}, "last_filled_and_first_empty_levels'_shifts_from_the_polar_phase_eV": {"HSE06": [-0.09, 0.2]}, "lowest_sites_found": [{"what": "anion vacancy", "bonded_sites": ["Ba", "Hf", "Hf"], "nearest_dopant_A": 2.0}]}, "tetragonal (P4₂/nmc)": {"search": "PET-MAD relaxed 131 starts, of which 107 kept this phase, and r²SCAN+rVV10 refined 18.", "r²SCAN+rVV10": {"a_b_c_A": [5.114, 5.134, 5.093], "volume_per_cation_site_A3": 33.44, "by_element": {"Ba": {"coordination": 8.4, "bond_A": 2.622, "bader_charge_e": 1.54}, "Hf": {"coordination": 6.7, "bond_A": 2.138, "bader_charge_e": 2.73}, "Zr": {"coordination": 6.8, "bond_A": 2.155, "bader_charge_e": 2.7}, "O": {"coordination": 3.4, "bond_A": 2.146, "bader_charge_e": -1.36}}, "rms_shift_from_the_pure_phase_A": 0.34, "share_of_Hf_and_Zr_with_eight_bonds_of_those_that_vacancies_allow": 0.59}, "r²SCAN": {"a_b_c_A": [5.129, 5.149, 5.105]}, "PBEsol": {"a_b_c_A": [5.107, 5.128, 5.089]}, "LDA": {"a_b_c_A": [5.062, 5.081, 5.047]}, "gap_eV": {"r²SCAN+rVV10": 4.5, "r²SCAN": 4.5, "PBEsol": 4.02, "LDA": 4.03, "HSE06": 5.69}, "last_filled_and_first_empty_levels'_shifts_from_the_polar_phase_eV": {"HSE06": [-0.03, 0.3]}, "lowest_sites_found": [{"what": "anion vacancy", "bonded_sites": ["Ba", "Hf", "Hf", "Hf"], "nearest_dopant_A": 2.1}]}, "non-polar orthorhombic (Pbcn)": {"search": "PET-MAD relaxed 91 starts, of which 90 kept this phase, and r²SCAN+rVV10 refined 4.", "r²SCAN+rVV10": {"a_b_c_A": [5.653, 4.967, 5.203], "volume_per_cation_site_A3": 36.52, "by_element": {"Ba": {"coordination": 6.2, "bond_A": 2.596, "bader_charge_e": 1.56}, "Hf": {"coordination": 5.8, "bond_A": 2.079, "bader_charge_e": 2.73}, "Zr": {"coordination": 5.6, "bond_A": 2.091, "bader_charge_e": 2.69}, "O": {"coordination": 2.8, "bond_A": 2.084, "bader_charge_e": -1.36}}}, "r²SCAN": {"a_b_c_A": [5.725, 4.949, 5.239]}, "PBEsol": {"a_b_c_A": [5.675, 4.956, 5.207]}, "gap_eV": {"r²SCAN+rVV10": 4.49, "r²SCAN": 4.45, "PBEsol": 3.98, "HSE06": 5.55}, "last_filled_and_first_empty_levels'_shifts_from_the_polar_phase_eV": {"HSE06": [-0.25, -0.06]}, "lowest_sites_found": [{"what": "anion vacancy", "bonded_sites": ["Ba", "Hf", "Zr"], "nearest_dopant_A": 2.0}]}}, "r²SCAN+rVV10_structure_of_the_polar_phase": {"cell_A": [[10.526, 0.0, 0.0], [0.0, 10.058, 0.0], [0.0, 0.0, 10.16]], "fractional_positions": {"Ba": "0.9919 0.9670 0.9890", "Hf": "0.0198 0.0111 0.4986; 0.9861 0.2437 0.7506; 0.0191 0.5042 0.4982; 0.9842 0.7394 0.2613; 0.2371 0.0136 0.7494; 0.2620 0.2388 0.9977; 0.2674 0.2421 0.4998; 0.2359 0.5085 0.7523; 0.2722 0.7447 0.5026; 0.5175 0.0131 0.0006; 0.4823 0.2430 0.2491; 0.4845 0.2431 0.7503; 0.5122 0.5057 0.0010; 0.5173 0.5095 0.5027; 0.4834 0.7431 0.2530; 0.4868 0.7438 0.7508; 0.7353 0.0153 0.2477; 0.7351 0.0148 0.7457; 0.7646 0.2459 0.0004; 0.7706 0.2426 0.4997; 0.7352 0.5099 0.7532; 0.7467 0.7368 0.0131; 0.7645 0.7444 0.5036", "Zr": "0.9871 0.2393 0.2446; 0.0162 0.5165 0.0018; 0.9899 0.7346 0.7287; 0.2333 0.0118 0.2518; 0.2354 0.5110 0.2489; 0.2732 0.7442 0.9999; 0.5186 0.0123 0.4991; 0.7344 0.5062 0.2549", "O": "0.1360 0.1484 0.1278; 0.1195 0.1492 0.3768; 0.1333 0.1465 0.6214; 0.1273 0.1601 0.8662; 0.0660 0.4170 0.1806; 0.1849 0.4106 0.4310; 0.0685 0.4143 0.6802; 0.1867 0.4192 0.9346; 0.1315 0.6562 0.1259; 0.1188 0.6447 0.3779; 0.1378 0.6443 0.6221; 0.1131 0.6546 0.8730; 0.0687 0.9109 0.2248; 0.1920 0.9175 0.4503; 0.0644 0.9157 0.6943; 0.2095 0.9090 0.9238; 0.3852 0.1068 0.1221; 0.3695 0.1089 0.3749; 0.3853 0.1093 0.6248; 0.3711 0.1062 0.8737; 0.3169 0.3414 0.1810; 0.4351 0.3425 0.4312; 0.3182 0.3432 0.6804; 0.4329 0.3405 0.9290; 0.3852 0.6055 0.1269; 0.3686 0.6079 0.3765; 0.3863 0.6071 0.6263; 0.3682 0.6071 0.8744; 0.3214 0.8422 0.1828; 0.4375 0.8425 0.4302; 0.3221 0.8415 0.6817; 0.4514 0.8378 0.9336; 0.6297 0.1484 0.1235; 0.6202 0.1474 0.3725; 0.6346 0.1503 0.6237; 0.6141 0.1441 0.8744; 0.5663 0.4092 0.1796; 0.6832 0.4106 0.4332; 0.5694 0.4144 0.6848; 0.6847 0.4168 0.9320; 0.6272 0.6423 0.1322; 0.6160 0.6476 0.3807; 0.6366 0.6470 0.6307; 0.6143 0.6437 0.8797; 0.5745 0.9073 0.1762; 0.6880 0.9123 0.4292; 0.5703 0.9126 0.6808; 0.7085 0.9148 0.9313; 0.8705 0.1178 0.1291; 0.8712 0.1032 0.3755; 0.8858 0.1073 0.6224; 0.8546 0.1295 0.8628; 0.8191 0.3482 0.1770; 0.9335 0.3416 0.4267; 0.8179 0.3458 0.6750; 0.9304 0.3565 0.9233; 0.8786 0.6110 0.1252; 0.8657 0.6079 0.3779; 0.8829 0.6002 0.6235; 0.8678 0.6459 0.8779; 0.8251 0.8468 0.1741; 0.9383 0.8330 0.4482; 0.8203 0.8433 0.6844"}}, "notes_on_the_results": {"doubts": ["The cell that is listed as tetragonal is so only on average. It has distorted with the cell's own period, and only 59% of the Hf and Zr that could have eight bonds keep them. An undistorted tetragonal phase would lie higher.", "In LDA, the Pbcn phase relaxed to a structure nearer to the polar phase. It ended 0.13 Å rms from the pure polar phase, with 0 atoms over 0.7 Å from its sites, and 7% of the way to the antipolar phase."]}, "run_times": ["one phase's search with PET-MAD, and its r²SCAN+rVV10 relaxations in our DFT code, 10 runs (95 atoms): 295 to 2,722 s each on 8 vCPUs (AMD EPYC, AMD EPYC 9755, Intel Xeon).", "tighter r²SCAN+rVV10 relaxations of the phases in our DFT code, 5 runs (95 atoms): 61 to 104 s each on 8 vCPUs (AMD EPYC 9755).", "r²SCAN+rVV10 single points in our DFT code, with a search for lower electronic states and Bader charges (95 atoms): 2,168 s on 8 vCPUs (AMD EPYC 9755).", "the phases, bands and saddle relaxed again in r²SCAN, in our DFT code, with steps from PET-MAD (95 atoms): 2,723 s on 8 vCPUs (AMD EPYC 9755).", "tighter r²SCAN relaxations of the phases in our DFT code (95 atoms): 364 s on 8 vCPUs (AMD EPYC 9755).", "r²SCAN single points in our DFT code, with a search for lower electronic states (95 atoms): 881 s on 8 vCPUs (AMD EPYC 9755).", "the phases, bands and saddle relaxed again in PBEsol, in our DFT code, with steps from PET-MAD (95 atoms): 1,346 s on 8 vCPUs (AMD EPYC 9755).", "tighter PBEsol relaxations of the phases in our DFT code (95 atoms): 223 s on 8 vCPUs (AMD EPYC 9755).", "PBEsol single points in our DFT code, with a search for lower electronic states (95 atoms): 295 s on 8 vCPUs (AMD EPYC 9755).", "the phases, bands and saddle relaxed again in LDA, in our DFT code, with steps from PET-MAD (95 atoms): 2,789 s on 8 vCPUs (AMD EPYC 9755).", "tighter LDA relaxations of the phases in our DFT code (95 atoms): 245 s on 8 vCPUs (AMD EPYC 9755).", "LDA single points in our DFT code, with a search for lower electronic states (95 atoms): 202 s on 8 vCPUs (AMD EPYC 9755).", "HSE06 single points in our DFT code, with a search for lower electronic states, 2 runs (95 atoms): 79 to 83 s each on one H100.", "r²SCAN+rVV10 single points in our DFT code, with a search for lower electronic states (95 atoms): 269 s on 8 vCPUs (AMD EPYC 9755)."]}